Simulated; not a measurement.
{"formula": "Zr3Nb3Ru10B4", "space_group": "Amm2", "property": "Mössbauer parameters", "of": {"nucleus": "99Ru"}, "method": {"name": "r²SCAN", "program": "dft", "known_error": "In our tests its isomer shifts missed 11 measured ones by 0.06 mm/s on average, of a range of 1.9."}, "notes": ["The parameters are for atoms at rest. Velocities are for the γ ray of 89.4 keV. The coupling is eQVzz, for the excited level's tabulated quadrupole moment Q of +231 mb (Stone, IAEA, INDC(NDS)-0833, 2021). A site's number counts its element's sites in the structure's order.", "The isomer shift is against Ru metal, from the density at the nucleus by a straight line that is fitted to the measured shifts of 11 sites. Four of those are complex ions, which we calculated in salts of our own choice. We haven't compared this nucleus's calculated couplings with measured ones.", "Where the asymmetry is near 1, the signs and Vzz's axis say little."], "caution": "Some of these results are doubtful; see the notes after them.", "structure": {"cell": {"a": 3.076, "b": 13.343, "c": 13.328}, "sites": [["Zr", "2a", 0, 0, 0], ["Zr", "4d", 0, 0.1758, 0.3242], ["Nb", "2a", 0, 0, 0.648], ["Nb", "4d", 0, 0.2497, 0.0745], ["Ru", "2b", 0.5, 0, 0.326], ["Ru", "2b", 0.5, 0, 0.8204], ["Ru", "4e", 0.5, 0.1042, 0.5042], ["Ru", "4e", 0.5, 0.1058, 0.149], ["Ru", "4e", 0.5, 0.1739, 0.7173], ["Ru", "4e", 0.5, 0.1759, 0.9295], ["B", "2a", 0, 0, 0.204], ["B", "2a", 0, 0, 0.447], ["B", "4d", 0, 0.1212, 0.824]], "relaxed_in": "r²SCAN", "starting_structure": "a guess, made by putting other elements into another crystal's structure, and relaxing or resizing it with learned potentials"}, "values": {"sites": {"Ru1": {"isomer_shift_mm_per_s": -0.12, "quadrupole_coupling_mm_per_s": 0.56, "Vzz_1e21_V_per_m2": 7.25, "asymmetry": 0.99}, "Ru2": {"isomer_shift_mm_per_s": -0.12, "quadrupole_coupling_mm_per_s": 0.67, "Vzz_1e21_V_per_m2": 8.71, "asymmetry": 0.77, "Vzz_axis": "along a"}, "Ru3": {"isomer_shift_mm_per_s": -0.12, "quadrupole_coupling_mm_per_s": -0.34, "Vzz_1e21_V_per_m2": -4.38, "asymmetry": 0.79, "Vzz_axis": "at 60° to its shortest bond (to B)"}, "Ru4": {"isomer_shift_mm_per_s": -0.12, "quadrupole_coupling_mm_per_s": -0.2, "Vzz_1e21_V_per_m2": -2.6, "asymmetry": 0.73, "Vzz_axis": "at 60° to its shortest bond (to B)"}, "Ru5": {"isomer_shift_mm_per_s": -0.13, "quadrupole_coupling_mm_per_s": 0.28, "Vzz_1e21_V_per_m2": 3.61, "asymmetry": 0.74, "Vzz_axis": "along a"}, "Ru6": {"isomer_shift_mm_per_s": -0.12, "quadrupole_coupling_mm_per_s": 0.14, "Vzz_1e21_V_per_m2": 1.81, "asymmetry": 0.93, "Vzz_axis": "along a"}}, "mean_isomer_shift_mm_per_s": -0.12}, "ground_state": {"method": "r²SCAN", "program": "dft", "energy_above_hull_meV_per_atom": 0, "magnetic_order": "none"}, "notes_on_the_results": {"notes": ["At Ru1 the asymmetry is so near 1 that the quadrupole coupling and Vzz have no sign.", "By Löwdin's projections, Ru1's d orbitals hold 7.26 electrons, and dxy + dx²−y² − (dxz + dyz)/2 − dz² is +0.14, with z along the axis of Vzz; Ru2's d orbitals hold 7.23 electrons, and dxy + dx²−y² − (dxz + dyz)/2 − dz² is +0.11, with z along the axis of Vzz; Ru3's d orbitals hold 7.27 electrons, and dxy + dx²−y² − (dxz + dyz)/2 − dz² is −0.07, with z along the axis of Vzz. These counts move charge from anions to cations, so they compare only between sites with like neighbours, and to about 0.03 electron. A positive imbalance makes Vzz more positive, but uneven p orbitals, which aren't counted, often outweigh it."]}, "run_times": {"this_property": ["r²SCAN single point with electric field gradients, 2 runs (20 atoms): 27 s (312 k-points) and 49 s (704 k-points) on 16 vCPUs (AMD EPYC).", "r²SCAN single point (20 atoms, 312 k-points): 31 s on 16 vCPUs (AMD EPYC).", "Together these used 29 vCPU-minutes."]}}